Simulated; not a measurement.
{"formula": "CdIn2Te4", "space_group": "I-4", "property": "an insulator's quasiparticle gap, as photoemission measures it", "method": {"name": "G₀W₀, starting from the crystal as relaxed in r²SCAN+rVV10", "program": "dft", "settings": {"start": "PBE"}, "as_run": ["G₀W₀ from PBE, by the DFT code, on the structure that r²SCAN+rVV10 relaxed in the DFT code, with the screening's full dependence on frequency and without spin–orbit coupling or phonons."], "by_quantity": ["band gap, least direct gap: G₀W₀ from PBE"], "in_general": "One step of many-body perturbation theory corrects a starting functional's band edges for screened exchange and correlation. Excitons, phonons and spin–orbit coupling, which usually lower absorption edges, are left out. Started from r²SCAN it averaged 0.1 eV above 24 simple solids' measured gaps, and started from HSE06 0.3, scattering by 0.2. From r²SCAN, shallow filled d levels left gaps too narrow, by 1.4 eV in CuCl and 0.5 in ZnO, probably partly because our basis is incomplete. The DFT code calculates the quasiparticle levels. Our own scripts extrapolate them in plane waves and k-points, interpolate the corrections onto the crystal's denser bands, and for heavy atoms may estimate spin–orbit coupling from its effect in r²SCAN.", "caveats": ["One step of GW depends on its start. From PBE it usually leaves gaps too narrow, most with shallow filled d levels, or where it more than doubles PBE's gap."]}, "notes": ["G₀W₀ from PBE, by the DFT code, on the structure that r²SCAN+rVV10 relaxed in the DFT code, with the screening's full dependence on frequency and without spin–orbit coupling or phonons."], "structure": {"cell": {"a": 6.292, "c": 12.475}, "sites": [["Cd", "2a", 0, 0, 0], ["In", "2b", 0, 0, 0.5], ["In", "2c", 0, 0.5, 0.25], ["Te", "8g", 0.2236, 0.2721, 0.6376]], "relaxed_in": "r²SCAN+rVV10", "starting_structure": "a measured one from the Crystallography Open Database"}, "values": {"band_gap_by_G₀W₀_from_PBE_in_eV": 1.65, "least_direct_gap_by_G₀W₀_from_PBE_in_eV": 1.65, "excess_of_the_least_direct_gap_over_the_band_gap_by_G₀W₀_from_PBE_in_eV": 0}, "notes_on_the_results": {"notes": ["Band gap by G₀W₀: 1.65 eV, direct, at Γ.", "In PBE, G₀W₀'s two edge states lie 0.94 eV apart. With bare exact exchange in place of PBE's exchange and correlation they would lie 6.0 eV apart, so screening takes back 4.3 eV. The quasiparticles' weights Z are 0.75 at the top and 0.77 at the bottom.", "Convergence: 64 k-points, with the screening and the empty bands cut off at 100 eV, give an unconverged 1.60 eV. Extrapolating the mesh, from 32 and 64 points, changes that by +0.03 eV. Extrapolating the basis, by runs with harder PAW files and cutoffs of up to 260 eV on a coarser mesh, and by a remainder that is fitted to higher cutoffs in small cells, changes it by +0.02 eV. The numerical error is about ±0.06 eV, mostly from the basis.", "Spin–orbit coupling narrows r²SCAN's gap by 0.27 eV."], "on_the_method": {"caveats": ["The numerical error is about ±0.06 eV, mostly from the basis."], "uncertainty_of_the_calculation": {"band gap": "0.06 eV"}}}, "run_times": {"this_calculation": ["G₀W₀@PBE quasiparticle energies with their ground state, 3 runs (7 atoms): from 2.4 min (32 k-points, 616 bands, 100 eV screening cutoff) to 10 min (4×4×4 k-mesh, 616 bands, 100 eV screening cutoff) on 16 vCPUs (AMD EPYC), summing to 18 min.", "G₀W₀@PBE quasiparticle energies with their ground state, 3 runs (7 atoms, 4 k-points): from 53 s (616 bands, 100 eV screening cutoff) to 5.4 min (1,251 bands, 165 eV screening cutoff) on 4 vCPUs (Intel Xeon), summing to 8.0 min.", "r²SCAN+rVV10 single point with band energies (7 atoms, 36 k-points, bands at 9 k-points): 10 s on 4 vCPUs (Intel Xeon).", "r²SCAN single point, 2 runs (7 atoms): 8 s (36 k-points) and 15 s (144 k-points) on 4 vCPUs (Intel Xeon).", "r²SCAN single point with band energies, 2 runs (7 atoms, 36 k-points): 8 s (bands at 3 k-points) and 20 s (bands at 49 k-points) on 4 vCPUs (Intel Xeon).", "r²SCAN+SOC single point with band energies (7 atoms, 36 k-points, with a search for the band edges over many further k-points): 12 s on 16 vCPUs (AMD EPYC).", "Together these used 5.5 vCPU-hours."]}}